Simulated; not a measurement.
{"material": "amorphous SiO₂/largely crystalline HfO₂ with an oxide layer of 75% Sr and 25% Eu", "family": "dipole layers between amorphous silica and largely crystalline hafnia", "design": {"dopant": "Eu", "codopant": "Sr", "share": 75}, "added_cations_1e14_per_cm2": {"Eu": 1.81, "Sr": 5.44}, "method": "Learned potentials made this structure. NEP89 quenched the two films, and PET-MAD relaxed them, and then, with every mass set to 25 u, melted the middle of the stack at 5000 K, held it at 3200 K for 4.5 ps, cooled it to 1400 K in 9 ps and then to 100 K, and relaxed it. r²SCAN in VASP at 420 eV (PAW, Γ point, dipole correction) then relaxed it for up to 12 steps, towards 0.12 eV/Å. Atoms tagged 0 stayed where the potentials put them, and those tagged 2 moved as one body. A threshold shift is the vacuum step of a blank, which is the same stack with a layer of HfO₂, less this stack's. The learned potential is poor for open 4f shells, so it melted Y in place of Eu, and only the DFT relaxation tells the two apart. There Eu is trivalent, with its 4f electrons held in the core, so their levels are left out of the gap. Our DFT code has no PAW file of Eu, Gd or Yb with 4f in the core, so VASP calculated these cells. The undoped ones are our DFT code's.", "check_against_measurements": "This method missed its check: for six elements, differences between mean shifts were 0.32 V off, where 0.25 was allowed and predicting no change gives 0.44. That supports a large change's direction, and not its size. The other quantities are unchecked. No measured shift was compared for Eu. Measured with Sr alone, in other stacks: the most negative of five caps of unknown dose (Kirsch et al., Applied Physics Letters, 2008), whose shifts were 0.25 to 0.6 V in size (Sivasubramani et al., VLSI Symposium 2007).", "limits": "There is no silicon channel, gate metal or fixed charge, and the layer was put at the interface by hand. The potentials have no explicit long-range electrostatics. PET-MAD's energies favour large dipoles more than r²SCAN's do, so it probably exaggerates differences between layers. The slab's free faces can set its gap. The melt's height is fixed by an assumed volume for each oxide, which the added thickness mostly repeats.", "note": "This is one small glass. Its step scatters from glass to glass by 0.6 to 1.2 V, depending on the layer, so only the mean of many is a prediction. A state's shares are of its weight inside VASP's PAW spheres, and another division would give other shares.", "zero_of_the_shifts": "The blank only adds HfO₂ to HfO₂, which should shift nothing, yet its vacuum step lies 0.26 ± 0.05 V from that of the stack with no layer, for an unknown cause. So the zero of these shifts is unsure by about that much, and those from the blank were mostly more negative than the measured ones.", "threshold_shift_of_all_cells_V": {"mean": -1.008, "standard_error": 0.083, "cells": 128, "mean_from_the_stack_with_no_layer": -0.743}, "r2SCAN": {"vacuum_step_hafnia_less_silica_eV": -0.792, "slab_gap_eV": 3.993, "highest_filled_state_shares": {"O": 0.9, "Si": 0.0, "Hf": 0.04, "Eu": 0.04, "Sr": 0.02}, "lowest_empty_state_shares": {"O": 0.16, "Si": 0.0, "Hf": 0.83, "Eu": 0.0, "Sr": 0.01}, "threshold_shift_V": -0.868, "largest_force_left_eV_per_angstrom": 0.395, "dopants": {"Eu": {"effective_coordination_number": 5.67, "oxygen_bond_angstrom": 2.323, "share_of_its_oxygens_on_Si": 0.36, "share_of_its_oxygens_on_Hf": 0.64}, "Sr": {"effective_coordination_number": 5.68, "oxygen_bond_angstrom": 2.551, "share_of_its_oxygens_on_Si": 0.4, "share_of_its_oxygens_on_Hf": 0.7}}, "Si_O_Si_bridges": 42, "oxygens_on_one_Si": 11, "O_O_bonds": 0}, "structure_from_the_learned_potentials": {"cell_angstrom": [10.5, 10.5, 29.0], "elements": "O O O O O O Si O O O O Si O Si O O O O O O Si Si O O O Si O O Si Si O O Si O O O Si Si O O O Si O Si O Si O O O O O Si Si Si O O Si Si O Si O Si O Si O O O Si O O O Si O Hf Hf O O Hf O Hf Hf O O Hf O O Hf O O O O O Hf Hf Hf O O O O O O Hf O Hf O O O Hf O Hf O Hf Hf Hf O O Hf O O O O O O Hf O O O O O O O O Hf O O O Hf Hf O O Hf Hf O O Eu O Sr Eu Sr Sr O O O O O Sr O O O Sr Sr", "tags": "01110010100100101010101110010100001011001011010001100111001001001101110112221122112222222111111122212222122211122111112121111222112112212122211111111111111111111", "positions_angstrom": [[5.513, 0.102, 5.483], [9.886, 0.644, 9.864], [2.635, 5.832, 12.897], [6.117, 6.847, 10.335], [1.048, 9.253, 6.246], [4.401, 6.578, 8.371], [4.31, 3.74, 9.62], [0.268, 1.223, 5.442], [8.838, 6.398, 14.6], [9.171, 1.807, 7.428], [7.974, 6.078, 5.313], [7.713, 5.347, 14.212], [6.774, 4.021, 6.292], [9.333, 6.546, 8.055], [6.297, 1.411, 12.525], [2.059, 8.61, 8.56], [10.087, 8.669, 10.484], [5.366, 3.629, 8.373], [9.275, 6.444, 9.643], [2.837, 3.448, 8.933], [5.157, 7.652, 9.331], [8.251, 4.642, 6.092], [0.766, 7.695, 18.869], [5.505, 7.573, 12.826], [8.037, 7.73, 11.706], [6.03, 10.327, 8.497], [4.247, 4.987, 6.329], [6.273, 0.364, 10.003], [10.263, 1.562, 8.58], [2.491, 8.476, 10.074], [8.074, 7.434, 7.5], [4.642, 2.486, 6.074], [9.298, 1.867, 5.808], [9.106, 3.44, 5.37], [10.304, 0.096, 12.47], [2.879, 0.58, 5.982], [5.505, 1.215, 11.189], [2.495, 5.639, 11.326], [4.71, 0.629, 7.956], [7.489, 8.835, 5.387], [8.179, 3.842, 14.573], [4.408, 0.924, 6.366], [3.945, 4.989, 10.693], [2.554, 0.688, 11.754], [7.22, 0.104, 7.443], [6.634, 6.95, 11.922], [5.75, 8.758, 8.26], [9.016, 5.047, 7.481], [2.831, 7.26, 6.426], [1.957, 1.95, 10.961], [1.791, 9.85, 10.892], [1.318, 0.357, 6.362], [1.547, 7.996, 7.152], [1.595, 3.222, 9.982], [1.406, 4.515, 10.898], [2.072, 7.044, 10.619], [7.268, 7.373, 6.067], [4.265, 6.544, 6.749], [4.111, 0.371, 11.525], [5.257, 3.793, 6.761], [1.049, 0.831, 7.899], [5.268, 6.106, 16.184], [5.643, 7.14, 6.107], [7.098, 10.354, 5.831], [4.904, 2.655, 10.669], [4.089, 8.546, 10.212], [0.276, 7.023, 7.435], [10.447, 10.129, 10.981], [3.861, 5.514, 15.613], [0.235, 2.978, 9.181], [8.124, 0.929, 5.17], [9.438, 7.269, 11.03], [3.551, 4.022, 18.22], [0.45, 1.847, 23.4], [0.451, 7.102, 23.398], [5.703, 3.0, 23.821], [5.19, 2.814, 15.807], [7.38, 8.443, 19.755], [9.204, 8.252, 23.823], [9.201, 9.687, 22.294], [1.546, 3.189, 18.894], [7.43, 9.146, 17.872], [2.195, 8.25, 23.824], [7.45, 7.104, 23.403], [7.45, 0.598, 21.813], [3.95, 0.598, 21.811], [2.201, 4.436, 22.301], [5.701, 8.251, 23.83], [9.201, 5.81, 23.771], [5.71, 4.356, 20.048], [2.537, 1.498, 19.148], [2.157, 4.764, 20.205], [4.163, 5.618, 19.47], [2.136, 5.218, 16.662], [7.531, 5.289, 18.976], [0.786, 4.792, 15.2], [7.454, 3.324, 22.006], [3.95, 5.849, 21.816], [0.454, 5.841, 21.818], [5.747, 9.72, 20.175], [0.452, 3.315, 22.009], [3.95, 7.1, 23.402], [5.698, 0.56, 23.768], [2.199, 9.685, 22.293], [3.754, 9.548, 17.986], [0.45, 8.565, 22.0], [2.203, 5.808, 23.773], [5.702, 4.44, 22.297], [2.212, 9.698, 15.582], [3.967, 0.225, 19.685], [7.382, 3.279, 18.069], [5.7, 9.688, 22.299], [9.204, 4.438, 22.3], [5.6, 9.46, 17.157], [10.416, 1.969, 19.179], [5.516, 10.442, 15.543], [2.028, 8.472, 17.421], [6.062, 6.962, 19.489], [2.198, 2.997, 23.829], [1.568, 3.052, 16.901], [3.951, 3.323, 22.012], [9.119, 4.512, 20.152], [5.184, 1.233, 18.322], [5.444, 3.171, 17.666], [5.649, 5.366, 17.592], [9.199, 0.557, 23.767], [3.951, 8.572, 22.014], [0.45, 0.591, 21.815], [10.213, 8.74, 14.654], [0.647, 9.961, 17.697], [7.449, 5.85, 21.819], [0.61, 4.955, 18.136], [0.476, 0.067, 19.525], [9.201, 2.999, 23.826], [5.699, 5.809, 23.771], [8.578, 5.486, 17.345], [7.451, 1.854, 23.396], [0.12, 6.089, 19.718], [7.45, 8.572, 22.012], [2.199, 0.555, 23.765], [3.95, 1.85, 23.397], [0.501, 10.463, 14.482], [2.231, 9.712, 20.214], [6.316, 5.628, 15.049], [9.758, 3.68, 16.204], [10.352, 6.515, 12.052], [4.66, 4.538, 13.461], [0.468, 6.656, 14.046], [9.244, 7.755, 16.737], [4.223, 9.162, 13.917], [9.886, 1.396, 15.285], [2.288, 0.578, 13.321], [3.142, 6.684, 18.099], [5.25, 7.728, 16.242], [8.761, 7.007, 19.53], [7.279, 1.564, 14.615], [9.135, 9.84, 20.145], [1.369, 7.072, 16.171], [7.065, 5.479, 12.646], [8.07, 1.926, 19.859], [3.168, 1.284, 16.34]]}, "structure_after_r2SCAN": {"cell_angstrom": [10.5, 10.5, 29.0], "elements": "O O O O O O Si O O O O Si O Si O O O O O O Si Si O O O Si O O Si Si O O Si O O O Si Si O O O Si O Si O Si O O O O O Si Si Si O O Si Si O Si O Si O Si O O O Si O O O Si O Hf Hf O O Hf O Hf Hf O O Hf O O Hf O O O O O Hf Hf Hf O O O O O O Hf O Hf O O O Hf O Hf O Hf Hf Hf O O Hf O O O O O O Hf O O O O O O O O Hf O O O Hf Hf O O Hf Hf O O Eu O Sr Eu Sr Sr O O O O O Sr O O O Sr Sr", "tags": "01110010100100101010101110010100001011001011010001100111001001001101110112221122112222222111111122212222122211122111112121111222112112212122211111111111111111111", "positions_angstrom": [[5.513, 0.102, 5.483], [9.914, 0.647, 9.88], [2.851, 5.91, 12.804], [6.297, 6.782, 10.19], [1.048, 9.253, 6.246], [4.401, 6.578, 8.371], [4.308, 3.73, 9.58], [0.268, 1.223, 5.442], [9.048, 5.899, 14.41], [9.171, 1.807, 7.428], [7.974, 6.078, 5.313], [8.004, 4.828, 13.897], [6.774, 4.021, 6.292], [9.333, 6.546, 8.055], [6.229, 1.618, 12.462], [2.059, 8.61, 8.56], [10.027, 8.657, 10.317], [5.366, 3.629, 8.373], [9.252, 6.378, 9.625], [2.837, 3.448, 8.933], [5.23, 7.604, 9.322], [8.251, 4.642, 6.092], [0.913, 6.904, 18.395], [5.62, 6.9, 12.695], [8.124, 7.605, 11.722], [6.03, 10.327, 8.497], [4.247, 4.987, 6.329], [6.29, 0.364, 10.001], [10.263, 1.562, 8.58], [2.555, 8.395, 10.045], [8.074, 7.434, 7.5], [4.642, 2.486, 6.074], [9.298, 1.867, 5.808], [9.106, 3.44, 5.37], [10.302, -0.14, 12.476], [2.879, 0.58, 5.982], [5.471, 1.204, 11.155], [2.624, 5.607, 11.269], [4.71, 0.629, 7.956], [7.489, 8.835, 5.387], [8.496, 3.323, 14.188], [4.408, 0.924, 6.366], [4.056, 4.997, 10.612], [2.571, 0.565, 11.727], [7.22, 0.104, 7.443], [6.844, 6.614, 11.766], [5.75, 8.758, 8.26], [9.016, 5.047, 7.481], [2.831, 7.26, 6.426], [1.961, 1.811, 10.9], [1.819, 9.721, 10.894], [1.318, 0.357, 6.362], [1.547, 7.996, 7.152], [1.631, 3.152, 10.017], [1.579, 4.387, 11.038], [2.159, 6.918, 10.451], [7.268, 7.373, 6.067], [4.265, 6.544, 6.749], [4.128, 0.318, 11.474], [5.257, 3.793, 6.761], [1.049, 0.831, 7.899], [5.569, 5.488, 15.878], [5.643, 7.14, 6.107], [7.098, 10.354, 5.831], [4.819, 2.618, 10.627], [4.155, 8.455, 10.247], [0.276, 7.023, 7.435], [10.447, 10.052, 10.944], [4.159, 4.941, 15.252], [0.258, 2.97, 9.209], [8.124, 0.929, 5.17], [9.512, 7.242, 10.964], [3.832, 3.404, 17.854], [0.671, 1.122, 22.963], [0.672, 6.377, 22.961], [5.924, 2.275, 23.384], [5.552, 2.253, 15.487], [7.606, 7.799, 19.383], [9.425, 7.526, 23.386], [9.422, 8.962, 21.857], [1.882, 2.514, 18.417], [7.647, 8.561, 17.528], [2.417, 7.524, 23.387], [7.671, 6.378, 22.966], [7.671, -0.127, 21.376], [4.171, -0.128, 21.374], [2.422, 3.711, 21.864], [5.922, 7.526, 23.393], [9.422, 5.084, 23.334], [5.94, 3.655, 19.656], [2.709, 0.834, 19.028], [2.361, 4.054, 19.792], [4.405, 4.982, 19.119], [2.44, 4.619, 16.284], [7.732, 4.665, 18.712], [1.065, 4.247, 14.891], [7.675, 2.599, 21.569], [4.172, 5.124, 21.379], [0.675, 5.115, 21.381], [5.952, 9.037, 19.773], [0.673, 2.59, 21.572], [4.171, 6.375, 22.965], [5.919, -0.165, 23.331], [2.421, 8.96, 21.856], [4.025, 8.875, 17.601], [0.672, 7.839, 21.563], [2.424, 5.082, 23.335], [5.923, 3.715, 21.86], [2.343, 9.196, 15.336], [4.179, -0.466, 19.274], [7.633, 2.678, 17.708], [5.921, 8.963, 21.862], [9.425, 3.713, 21.863], [5.851, 8.94, 16.781], [10.668, 1.379, 18.656], [5.681, 9.794, 15.11], [2.263, 7.883, 17.21], [6.296, 6.299, 19.185], [2.42, 2.272, 23.392], [2.006, 2.381, 16.444], [4.172, 2.598, 21.575], [9.352, 3.806, 19.755], [5.418, 0.563, 17.929], [5.701, 2.538, 17.356], [5.916, 4.732, 17.276], [9.421, -0.168, 23.33], [4.173, 7.846, 21.576], [0.671, -0.135, 21.378], [10.309, 8.315, 14.53], [0.765, 9.251, 17.409], [7.671, 5.125, 21.382], [0.901, 4.243, 17.698], [0.736, -0.477, 19.17], [9.422, 2.274, 23.389], [5.92, 5.084, 23.334], [8.855, 4.936, 17.144], [7.672, 1.129, 22.959], [0.308, 5.331, 19.293], [7.671, 7.846, 21.575], [2.42, -0.17, 23.328], [4.171, 1.125, 22.96], [0.596, 10.029, 14.46], [2.453, 8.94, 19.735], [6.591, 5.017, 14.718], [9.966, 3.108, 16.003], [10.568, 6.561, 11.862], [5.029, 4.06, 13.03], [0.669, 6.242, 13.881], [9.518, 7.247, 16.592], [4.075, 7.958, 13.983], [9.916, 0.863, 15.277], [2.269, 0.498, 13.285], [3.406, 6.072, 17.827], [5.539, 7.11, 15.981], [8.974, 6.365, 19.28], [7.525, 1.024, 14.339], [9.39, 9.204, 19.74], [1.832, 6.545, 15.818], [7.436, 5.116, 12.306], [8.324, 1.208, 19.404], [3.596, 0.793, 15.427]]}, "run_times": ["melt and quench of 2 cells with the learned potential PET-MAD, 64 runs (161 atoms): 1,931 to 5,747 s each on 4 vCPUs (AMD EPYC, Intel Xeon).", "r²SCAN relaxation in VASP, 128 runs (161 atoms): 1,063 to 5,224 s each on 16 vCPUs (AMD EPYC, Intel Xeon).", "HSE06 single point in VASP, 4 runs (161 atoms): 1,303 to 2,457 s each on 16 vCPUs (AMD EPYC, Intel Xeon)."]}